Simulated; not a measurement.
{"formula": "La6Mg23P", "space_group": "Fm-3m", "property": "plasma frequency and Fermi velocity", "method": {"name": "r²SCAN", "program": "The DFT code and BoltzTraP2 26.3.1", "known_error": "In our tests on 28 metals, its plasma frequencies missed the measured ones by 13% in the median and were mostly too high, most of all in the magnets Fe and FeSn, at 1.7 and 2.6 times the measured."}, "notes": ["BoltzTraP2 interpolated the bands from 1330 irreducible k-points. The sums over the Fermi surface are at 300 K, without spin–orbit coupling. The plasma frequency is Drude's, unscreened. All electrons are taken to have one mean free path λ, which isn't calculated. Correlations that make electrons heavier are left out."], "values": {"plasma_frequency_eV": 2.06, "rms_fermi_velocity_1e5_m_per_s": 2.21, "resistivity_times_mean_free_path_1e-16_ohm_m2": 31.2}, "structure": {"cell": {"a": 14.628}, "sites": [["La", "24e", 0.2979, 0, 0], ["Mg", "4a", 0, 0, 0], ["Mg", "24d", 0, 0.25, 0.25], ["Mg", "32f", 0.1221, 0.1221, 0.1221], ["Mg", "32f", 0.3272, 0.3272, 0.3272], ["P", "4b", 0.5, 0.5, 0.5]], "relaxed_in": "r²SCAN", "starting_structure": "a measured one from the Crystallography Open Database"}, "ground_state": {"method": "r²SCAN", "program": "dft", "energy_above_hull_meV_per_atom": 0, "magnetic_order": "none"}, "run_times": {"this_property": ["r²SCAN single point with band energies, 14 runs (30 atoms, 4×4×4 k-mesh): from 11 s (bands at 10 k-points) to 2.2 min (bands at 511 k-points) on 16 vCPUs, summing to 16 min.", "BoltzTraP2, band interpolation and Boltzmann transport, 7 runs (30 atoms, 12 bands): from 3 s (10 irreducible k-points) to 38 s (1,330 irreducible k-points) on 4 vCPUs (AMD EPYC), summing to 69 s.", "Together these used 4.3 vCPU-hours."]}}